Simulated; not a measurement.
{"formula": "Au2In", "space_group": "I4/mmm", "property": "surface energy and work function", "of": {"face": "(1 0 1)", "termination": "half a plane of In, with Au at 1.13 Å beneath it as cut"}, "method": {"name": "r²SCAN on a slab", "program": "dft", "known_error": "In our r²SCAN tests, work functions were 0.2 eV too low on average and up to 0.7 (37 faces of 16 crystals), and five elements' mean surface energies within 21% of measurement; compounds' are untested."}, "notes": ["The surface stress is rough: in our test on one face of a metal, it went from 0.8 to 1.9 N/m with the mesh and the thickness.", "The cut leaves half of one plane on each side, and a face that ends in a whole plane can have very different values.", "The cut breaks 29.2 Au–In (2.81 to 2.98 Å) and 11.7 Au–Au (2.98 Å) bonds per nm², for the two new faces together.", "The slab is bare and stoichiometric. A learned potential (PET-OMat) chose its cut and starting positions, from which r²SCAN relaxed it. A reconstruction may have been missed, and no other thickness was tried.", "The values leave out spin–orbit coupling."], "caution": "Some of these results are doubtful; see the notes after them.", "values": {"surface_energy_J_per_m2": 0.6, "work_function_eV": 4.77, "tensile_surface_stress_averaged_over_directions_N_per_m": 1.1, "outer_atoms_move_out_from_slab_middle_A": {"In": -1.35}}, "structure": {"cell": {"a": 3.716, "c": 8.435}, "sites": [["Au", "4e", 0, 0, 0.3334], ["In", "2a", 0, 0, 0]], "relaxed_in": "r²SCAN", "starting_structure": "a calculated one, made by putting other elements into a structure from the Materials Project or the Crystallography Open Database and relaxing it with the learned potential PET-OMat", "slab": {"atoms": 30, "thickness_A": 17.0, "surface_cell": {"a": 4.97, "b": 7.23, "gamma": 107.6}}}, "ground_state": {"method": "r²SCAN", "program": "dft", "energy_above_hull_meV_per_atom": 11, "magnetic_order": "none"}, "notes_on_the_results": {"notes": ["Relaxing forms new Au–Au bonds of 2.75 Å in place of severed ones.", "It moves Au atoms by up to 2.5 Å, so the values are of a face that has rearranged, and may no longer end as it was cut."]}, "run_times": {"this_property": ["The learned potential PET-OMat, first guess at the structure, which DFT may not use (3 atoms): 8 s on 4 vCPUs (AMD EPYC).", "The learned potential PET-OMat, screening and relaxations of candidate slabs, 3 runs (at most 112 atoms): from 39 s (1 face) to 4.0 min (13 faces) on 16 vCPUs (AMD EPYC), summing to 5.4 min.", "r²SCAN relaxation in a fixed cell, 4 runs (cell with vacuum): from 13 s (18 atoms, 64 k-points, 5 steps) to 2.1 min (24 atoms, 50 k-points, 11 steps) on 16 vCPUs, summing to 3.8 min.", "r²SCAN single point, 5 runs: from 25 s (6 atoms, 1,760 k-points) to 3.1 min (30 atoms, 88 k-points, cell with vacuum) on 16 vCPUs, summing to 5.7 min.", "r²SCAN single point, 3 runs: from 34 s (3 atoms, 3,025 k-points) to 48 s (12 atoms, 225 k-points, cell with vacuum) on 4 vCPUs (Intel Xeon), summing to 2.0 min.", "Together these used 4.1 vCPU-hours.", "These runs were for 4 cuts of its faces together."]}}